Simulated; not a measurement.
{"formula": "Sc8As3P3S", "space_group": "R-3m", "property": "relaxed structure and formation energy", "method": {"name": "r²SCAN", "program": "dft", "known_error": "On compounds other than oxides and halides in our tests, it missed measured formation enthalpies by 0.06 eV per atom and volumes by 1.6% on average. Its competing phases and elements may have used any of our builds. Put on one zero, their energies agreed within 0.13 meV per atom in nine of ten, but about one magnetic run in fifty ended in another state."}, "notes": ["A learned potential took the relaxation's first steps, and DFT finished it. No distortion of lower symmetry was looked for, except any that an order of spins or orbitals brings, so the crystal may be unstable against one.", "The hull is built from a list of measured and predicted phases of these elements, in the same method. Most of those were relaxed by a learned potential and then loosely by DFT, which in a few left the potential's cell as it was.", "In our tests the cohesive energies of 22 transition metals missed by 0.4 eV per atom on average, and a compound carries its elements' errors in proportion.", "The states at the Fermi level are averaged over about 0.1 eV.", "A label such as Sc1 counts that element's sites, in the structure's order.", "The formation energy is relative to hcp Sc (ferromagnetic in r²SCAN, unlike the real metal; the moments lower that metal by about 40 meV per Sc atom), black As (not its usual form), black P (measured enthalpies usually start from red P or else from white P, which lies higher) and orthorhombic S₈.", "Our list of phases has no other structure of this formula, so none was compared."], "values": {"formation_energy_eV_per_atom": -1.594, "energy_above_hull_meV_per_atom": 50, "cohesive_energy_eV_per_atom": 5.19, "band_gap_eV": 0.0, "states_at_fermi_level_per_eV_per_atom": 0.34, "unenhanced_sommerfeld_coefficient_mJ_per_K2_per_mol_of_atoms": 0.8, "density_g_per_cm3": 3.88, "volume_Å3_per_atom": 20.21, "magnetic_order": "none", "dimensions_of_bonding": 3, "is_polar": false, "nearest_neighbours_Å": {"Sc–P": 2.63, "Sc–S": 2.64, "Sc–As": 2.7}, "neighbours": {"Sc1": "3 P at 2.64 Å, 3 As at 2.70 Å and 12 Sc (3 at 3.69, 6 at 3.76 and 3 at 3.86 Å) [ScP₃As₃ octahedron]", "Sc2": "2 P at 2.63 Å, 1 S at 2.64 Å, 2 As at 2.70 Å and 12 Sc at 3.69 to 3.86 Å", "As": "6 Sc at 2.70 Å", "P": "6 Sc (4 at 2.63 and 2 at 2.64 Å)", "S": "6 Sc at 2.64 Å"}, "lowest_mixture_of_other_formulas": [{"formula": "Sc5P4S", "space_group": "I4/m", "share_of_atoms": 0.467, "formation_energy_eV_per_atom": -1.831, "structure_is_from": "Alexandria"}, {"formula": "Sc3As2", "space_group": "Pnma", "share_of_atoms": 0.333, "formation_energy_eV_per_atom": -1.324, "structure_is_from": "the Materials Project"}, {"formula": "Sc6As5S", "space_group": "C2/m", "share_of_atoms": 0.16, "formation_energy_eV_per_atom": -1.706, "structure_is_from": "Alexandria"}, {"formula": "Sc3P2S", "space_group": "Immm", "share_of_atoms": 0.04, "formation_energy_eV_per_atom": -1.899, "structure_is_from": "OQMD"}], "energy_above_that_mixture_meV_per_atom": 50}, "structure": {"cell": {"a": 7.528, "c": 18.535}, "sites": [["Sc", "6c", 0, 0, 0.2527], ["Sc", "18h", 0.1664, 0.8336, 0.5862], ["As", "9d", 0.5, 0, 0.5], ["P", "9e", 0.5, 0, 0], ["S", "3a", 0, 0, 0]], "relaxed_in": "r²SCAN", "before_relaxation": {"source": "a calculated one from the Alexandria database", "space_group": "R-3m", "cell": {"a": 7.532, "c": 18.566}, "sites": [["Sc", "6c", 0, 0, 0.2532], ["Sc", "18h", 0.166, 0.834, 0.5864], ["As", "9d", 0.5, 0, 0.5], ["P", "9e", 0.5, 0, 0], ["S", "3a", 0, 0, 0]]}}, "notes_on_the_results": {"notes": ["Through its 3 As and 3 P, Sc1 shares edges with 12 Sc, and corners with 6 Sc (Sc–P/As–Sc 180°). Through its 2 As, 2 P and 1 S, Sc2 shares edges with 8 Sc, and corners with 9 Sc (Sc–P/As/S–Sc 91 to 180°).", "No lower state came from starting with parallel spins. The first, coarse run had moments, which died in the relaxation."]}, "run_times": {"relaxation_and_ground_state": ["The learned potential PET-MAD, first guess at the structure, which DFT may not use (15 atoms): 11 s on 4 vCPUs (AMD EPYC).", "r²SCAN single point, 4 runs (15 atoms): from 13 s (5×5×5 k-mesh, light settings) to 28 s (5×5×5 k-mesh, spin-polarised, light settings) on 4 vCPUs (AMD EPYC), summing to 82 s.", "r²SCAN single point (15 atoms, 7×7×7 k-mesh): 8 s on 16 vCPUs (AMD EPYC).", "r²SCAN relaxation, 2 runs (15 atoms, 5×5×5 k-mesh, spin-polarised, 5 steps): 20 to 22 s each on 16 vCPUs (AMD EPYC).", "r²SCAN single point with band energies (15 atoms, 196 k-points, bands at 101 k-points): 14 s on 16 vCPUs (AMD EPYC).", "Together these used 23 vCPU-minutes."]}}